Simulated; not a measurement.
{"formula": "LiSr3SbO6", "space_group": "R-3c", "property": "Mössbauer parameters", "of": {"nucleus": "121Sb"}, "method": {"name": "r²SCAN", "program": "dft", "known_error": "In our tests its isomer shifts missed 16 measured ones by 0.5 mm/s on average, and its quadrupole couplings missed 83 measured ones of various elements, three of them Sb's, by 10% in the median."}, "notes": ["The parameters are for atoms at rest. Velocities are for the γ ray of 37.13 keV. The coupling is eQVzz, for the ground level's tabulated quadrupole moment Q of −543 mb (Stone, IAEA, INDC(NDS)-0833, 2021).", "The isomer shift is against InSb, from the density at the nucleus by a straight line that is fitted to the measured shifts of 16 sites. In our tests that line put InSb itself at +0.47 mm/s, and not at zero. How well it ranks similar crystals hasn't been tested.", "Spin–orbit coupling is left out, which can move the gradients at and beside Sb. In our tests it moved some heavy elements' by next to nothing, and Bi's in Bi₂Se₃ by over half.", "The remaining notes are on the crystal's structure and ground state.", "The gap in r²SCAN is typically 20 to 30% too narrow, by our tests."], "structure": {"cell": {"a": 9.785, "c": 11.204}, "sites": [["Li", "6a", 0, 0, 0.25], ["Sr", "18e", 0.3517, 0, 0.25], ["Sb", "6b", 0, 0, 0], ["O", "36f", 0.0236, 0.1757, 0.3953]], "relaxed_in": "r²SCAN", "starting_structure": "a calculated one from the Materials Project"}, "values": {"sites": {"Sb": {"isomer_shift_mm_per_s": 7.95, "quadrupole_coupling_mm_per_s": 0.21, "Vzz_1e21_V_per_m2": -0.49, "asymmetry": 0, "Vzz_axis": "along c"}}}, "ground_state": {"method": "r²SCAN", "program": "dft", "energy_above_hull_meV_per_atom": 0, "magnetic_order": "none"}, "notes_on_the_results": {"notes": ["By Löwdin's projections, Sb's valence shell holds 0.94 s and 1.85 p electrons, of which the p orbital along the axis of Vzz holds 0.63 electrons, and the two across it 0.61 each on average. These counts move charge from anions to cations, so they compare only between sites with like neighbours, and to about 0.03 electron. In our tests an imbalance of under 0.2 electron followed the gradient poorly. In a few test crystals an s electron was worth about −19 mm/s of shift, and a p electron +1."]}, "run_times": {"this_property": ["r²SCAN single point with electric field gradients (22 atoms, 128 k-points): 18 s on 4 vCPUs (AMD EPYC).", "r²SCAN single point (22 atoms, 128 k-points): 25 s on 4 vCPUs (AMD EPYC).", "Together these used 2.9 vCPU-minutes."]}}